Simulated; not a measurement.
{"formula": "ZrSbH", "space_group": "P-6m2", "property": "optical response and colour of a metal", "method": {"name": "r²SCAN", "program": "dft", "known_error": "In our tests on 21 metals, its reflectance near 633 nm missed the measured one by 4 percentage points in the median, but by 19 to 28 in copper, TiN and AuAl₂, and in an earlier test by 38 in VN."}, "notes": ["The spectrum is that of independent particles, without local fields or spin–orbit coupling. The free electrons' damping isn't calculated, but taken as 0.1 eV. The transitions between bands are smeared by 0.1 eV, and their lifetimes, which would smooth peaks and dips, are left out.", "A reflectance is a flat surface's at normal incidence, and the colour is that of its mirror reflection in daylight. They and ε are means over polarisations. The film is free-standing and has that mean ε, and the sunlight is AM1.5G. The sphere is far smaller than the wavelength, and a value for a range is a mean over photon energy."], "caution": "Some of these results are doubtful; see the notes after them.", "structure": {"cell": {"a": 3.781, "c": 3.972}, "sites": [["Zr", "1a", 0, 0, 0], ["Sb", "1d", "1/3", "2/3", 0.5], ["H", "1e", "2/3", "1/3", 0]], "relaxed_in": "r²SCAN", "starting_structure": "a calculated one from the Alexandria database"}, "values": {"unscreened_plasma_energy_of_free_electrons_eV": null, "polarisation_of_plasmon_and_onset": "none, as they are those of the mean ε", "lowest_plasmon_eV": null, "interband_onset_eV": null, "reflectance_percent": {"450 nm": 42, "550 nm": 53, "633 nm": 55, "650 nm": 55}, "permittivity_at_633_nm": {"ε1": 2.9, "ε2": 27}, "interband_ε2": {"0.5 eV": 7.2, "0.75 eV": 8.8, "1 eV": 14, "1.25 eV": 16, "1.5 eV": 26, "2 eV": 26, "3 eV": 12, "5 eV": 13}, "colour_CIELAB": {"L*": 77, "a*": 0, "b*": 11, "C*": 11}, "sunlight_absorbed_by_an_opaque_piece_percent": 50, "daylight_through_a_10_nm_film_percent": 26, "width_of_hyperbolic_range_eV": 0.0, "absorption_of_a_small_sphere_in_water_um2_per_um3": {"400 to 700 nm": 12, "700 to 1350 nm": 2.0}, "mean_interband_ε2_from_800_to_2500_nm": 14}, "ground_state": {"method": "r²SCAN", "program": "dft", "energy_above_hull_meV_per_atom": 0, "magnetic_order": "none"}, "notes_on_the_results": {"notes": ["In this method it is a semimetal, whose few free carriers depend on how the Fermi level is smeared. Their plasma energy comes out about 0.2 eV (0.3 across c and 0.1 along c), which is too rough to count as a value, and the plasmon gets none either.", "Up to 8 eV, the mean ε₂ of the transitions between bands has local peaks of 38 at 1.7 eV and 18 at 3.9 eV. It is already over 1 at 0.3 eV, the lowest energy that is looked at, so no onset is given.", "At 633 nm, by axis, ε is 12 + 18i across c and −15 + 45i along c. Depending on the polarisation, it reflects 47% across c and 71% along c, a contrast of 25 points by the unrounded values.", "Between 0.5 and 5 eV, a small sphere of it in water absorbs with its most prominent peak at 2.80 eV, where its cross-section for each volume is 19 μm² per μm³ and ε is −2.1 + 7.6i for the polarisation that absorbs most. By 5 eV that cross-section has risen further, to 41. The sphere's plasmon needs ε₁ near −3.5 and a small ε₂.", "From 1.78 eV to 2.90 eV, ε₁ is negative for one polarisation and positive for another, and that is the widest of several such stretches. But to count as hyperbolic it has to be larger in size than ε₂ in both, and no such range is 0.05 eV wide. Within that stretch it comes nearest at 2.48 eV, where ε is 8.4 + 11i across c and −9.3 + 12i along c.", "The remaining notes are on the crystal's structure and ground state.", "The ground state's bands, in r²SCAN, touch or overlap only slightly, and that functional can close a real gap."]}, "run_times": {"this_property": ["r²SCAN single point with independent-particle optics (3 atoms, 1,584 k-points, 35 bands, k·p interpolation between the k-points): 11 s on 4 vCPUs (AMD EPYC)."]}}